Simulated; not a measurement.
{"formula": "Sr5Cu2Zn5", "space_group": "C2/m", "property": "relaxed structure and formation energy", "method": {"name": "r²SCAN", "program": "dft", "known_error": "On alloys and other crystals with few anions or none in our tests, it missed measured formation enthalpies by 0.05 eV per atom and volumes by 1.5% on average. Its competing phases and elements may have used any of our builds. Put on one zero, their energies agreed within 0.13 meV per atom in nine of ten, but about one magnetic run in fifty ended in another state."}, "notes": ["A learned potential took the relaxation's first steps, and DFT finished it. No distortion of lower symmetry was looked for, except any that an order of spins or orbitals brings, so the crystal may be unstable against one.", "The hull is built from a list of measured and predicted phases of these elements, in the same method. Most of those were relaxed by a learned potential and then loosely by DFT, which in a few left the potential's cell as it was.", "In our tests the cohesive energies of 22 transition metals missed by 0.4 eV per atom on average, and a compound carries its elements' errors in proportion.", "The states at the Fermi level are averaged over about 0.1 eV.", "A label such as Sr1 counts that element's sites, in the structure's order.", "The formation energy is relative to fcc Sr (ferromagnetic in r²SCAN, unlike the real metal; the moments lower that metal by about 8 meV per Sr atom), fcc Cu and hcp Zn.", "Our list of phases has no other structure of this formula, so none was compared."], "structure": {"cell": {"a": 16.534, "b": 4.267, "c": 12.062, "beta": 129.43}, "sites": [["Sr", "2a", 0, 0, 0], ["Sr", "4i", 0.3067, 0, 0.4173], ["Sr", "4i", 0.3796, 0, 0.1824], ["Cu", "4i", 0.3899, 0, 0.7387], ["Zn", "2c", 0, 0, 0.5], ["Zn", "4i", 0.0694, 0, 0.3244], ["Zn", "4i", 0.2967, 0, 0.8427]], "relaxed_in": "r²SCAN", "before_relaxation": {"source": "a calculated one from the Alexandria database", "space_group": "C2/m", "cell": {"a": 16.767, "b": 4.251, "c": 12.28, "beta": 129.77}, "sites": [["Sr", "2a", 0, 0, 0], ["Sr", "4i", 0.3064, 0, 0.4168], ["Sr", "4i", 0.3799, 0, 0.1825], ["Cu", "4i", 0.388, 0, 0.7405], ["Zn", "2c", 0, 0, 0.5], ["Zn", "4i", 0.0692, 0, 0.3244], ["Zn", "4i", 0.2943, 0, 0.8448]]}}, "values": {"formation_energy_eV_per_atom": -0.129, "energy_above_hull_meV_per_atom": 58, "cohesive_energy_eV_per_atom": 2.14, "band_gap_eV": 0.0, "states_at_fermi_level_per_eV_per_atom": 0.59, "unenhanced_sommerfeld_coefficient_mJ_per_K2_per_mol_of_atoms": 1.39, "density_g_per_cm3": 4.51, "volume_Å3_per_atom": 27.38, "magnetic_order": "none", "dimensions_of_bonding": 3, "is_polar": false, "nearest_neighbours_Å": {"Cu–Zn": 2.5, "Zn–Zn": 2.98, "Sr–Cu": 3.19, "Sr–Zn": 3.22}, "neighbours": {"Sr1": "4 Cu at 3.24 Å and 6 Zn (2 at 3.31 and 4 at 3.37 Å)", "Sr2": "3 Cu (1 at 3.19 and 2 at 3.30 Å), 7 Zn at 3.22 to 3.42 Å and 1 Sr at 3.72 Å", "Sr3": "7 Zn at 3.24 to 3.67 Å, 1 Cu at 3.29 Å and 1 Sr at 3.72 Å", "Cu": "3 Zn (2 at 2.50 and 1 at 2.53 Å) and 6 Sr at 3.19 to 3.30 Å", "Zn1": "2 Zn at 2.98 Å (180° apart) and 8 Sr (4 at 3.42 and 4 at 3.67 Å)", "Zn2": "2 Cu at 2.50 Å (117° apart), 1 Zn at 2.98 Å and 6 Sr at 3.22 to 3.33 Å", "Zn3": "1 Cu at 2.53 Å and 7 Sr at 3.24 to 3.47 Å"}, "lowest_mixture_of_other_formulas": [{"formula": "SrZn", "space_group": "Pnma", "share_of_atoms": 0.667, "formation_energy_eV_per_atom": -0.201, "structure_is_from": "the Materials Project"}, {"formula": "SrCu2Zn", "space_group": "R-3m", "share_of_atoms": 0.333, "formation_energy_eV_per_atom": -0.161, "structure_is_from": "OQMD"}], "energy_above_that_mixture_meV_per_atom": 58}, "notes_on_the_results": {"notes": ["No lower state came from starting with parallel spins."]}, "run_times": {"relaxation_and_ground_state": ["The learned potential PET-MAD, first guess at the structure, which DFT may not use (12 atoms): 11 s on 4 vCPUs (AMD EPYC).", "r²SCAN single point, 2 runs (12 atoms): 18 s (120 k-points, light settings) and 46 s (36 k-points, spin-polarised) on 4 vCPUs (AMD EPYC).", "r²SCAN single point, 3 runs (12 atoms): from 10 s to 18 s (both of those: 120 k-points, spin-polarised, light settings) on 16 vCPUs (AMD EPYC), summing to 41 s.", "r²SCAN relaxation, 2 runs (12 atoms): 18 s (120 k-points, 5 steps) and 21 s (300 k-points, 4 steps) on 16 vCPUs (AMD EPYC).", "r²SCAN single point with band energies (12 atoms, 135 k-points, bands at 180 k-points): 26 s on 16 vCPUs (AMD EPYC).", "Together these used 33 vCPU-minutes."]}}